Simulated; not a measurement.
{"formula": "Zn2FeTaO6", "space_group": "P2_1/m", "property": "magnetic ordering temperature, exchange couplings and magnons", "method": {"name": "r²SCAN linear response, with a classical Monte Carlo", "program": "The DFT code and UppASD 6.0.2", "known_error": "On insulators it came within a fifth of the measured ordering temperature for 10 of 16 in our first test, but within a quarter for only 3 of 11 in a second, where it gave 0.5 to 5 times the measured one."}, "notes": ["The spins are turned slightly, with all the electrons free to relax, and the energy is mapped on E = −Σ J e·e over pairs of unit vectors, so a positive J favours parallel spins.", "The magnons are from linear spin-wave theory without anisotropy.", "The response is on a k-mesh of 48 points, with 412 empty bands and a smearing of 0.05 eV.", "The response leaves out the U with which the crystal was relaxed.", "The Curie–Weiss temperature is much rougher than an ordering temperature, and can have the wrong sign where couplings compete.", "A coupling's neighbours are the number of such pairs that an atom of its first site has, on average.", "With the same couplings, quantum spins S would have mean-field and Curie–Weiss temperatures (S + 1)/S times as large as these classical ones.", "For Cr, Mn, Fe and Ni, r²SCAN's couplings are about 1.1 to 1.7 times too strong (judging by Alaei et al., arXiv:2504.15764). Classical spins order too low, which partly hides that in the temperature.", "The values leave out spin–orbit coupling.", "The remaining notes are on the crystal's structure and ground state.", "In our tests on oxides, the gap in r²SCAN with a U missed measured ones by 0.5 eV on average, and was about as often too wide as too narrow.", "r²SCAN+U can choose the wrong magnetic order, or give one to a crystal that really has none."], "structure": {"cell": {"a": 5.191, "b": 7.609, "c": 5.28, "beta": 90.75}, "sites": [["Zn", "2e", 0.0044, 0.25, 0.4523], ["Zn", "2e", 0.516, 0.25, 0.9819], ["Fe", "2a", 0, 0, 0], ["Ta", "2d", 0.5, 0, 0.5], ["O", "2e", 0.6239, 0.25, 0.5659], ["O", "2e", 0.8852, 0.25, 0.0786], ["O", "4f", 0.1793, 0.0656, 0.6719], ["O", "4f", 0.3337, 0.0646, 0.1788]], "relaxed_in": "r²SCAN+U (U = 2.5 eV on Fe)", "starting_structure": "a calculated one from the Alexandria database"}, "values": {"neel_temperature_K": 142, "mean_field_temperature_K": 296, "curie_weiss_temperature_K": -298, "model_keeps_the_order": true, "magnon_bandwidth_meV": 34, "fastest_magnon_speed_km_per_s": 18, "slowest_magnon_speed_km_per_s": 7.2, "mean_spins_with_what_they_induce_μB": {"Fe": 4.89}, "chief_couplings": [{"pair": "Fe–Fe", "distance_Å": 3.8, "neighbours": 2, "spins": "opposed", "J_meV": -31.9}, {"pair": "Fe–Fe", "distance_Å": 5.19, "neighbours": 2, "spins": "parallel", "J_meV": -1.4}, {"pair": "Fe–Fe", "distance_Å": 5.28, "neighbours": 2, "spins": "opposed", "J_meV": -1.8}, {"pair": "Fe–Fe", "distance_Å": 7.36, "neighbours": 2, "spins": "opposed", "J_meV": -2.3}, {"pair": "Fe–Fe", "distance_Å": 7.45, "neighbours": 2, "spins": "opposed", "J_meV": -1.9}, {"pair": "Fe–Fe", "distance_Å": 7.61, "neighbours": 2, "spins": "parallel", "J_meV": 1.4}]}, "ground_state": {"method": "r²SCAN+U", "program": "dft", "energy_above_hull_meV_per_atom": 85, "magnetic_order": "antiferromagnetic"}, "notes_on_the_results": {"notes": ["In this calculation it is an insulator.", "All of one atom's couplings add up to: Fe +76.5 meV. In such a sum each counts as positive where it favours this order. The model fades them out between 7 and 14 Å, and each sum is of the faded ones, though the chief couplings are given whole. In the model, parallel spins lie 77 meV per spin above this order, with the structure held.", "In the model this order is stable against every small turn, so no spiral, canting or other order lies lower."]}, "run_times": {"this_property": ["r²SCAN single point (40 atoms, 36 k-points, spin-polarised, light settings): 13 s on 16 vCPUs (AMD EPYC).", "r²SCAN single point with exchange couplings (40 atoms, 48 k-points, spin-polarised): 11 min on 16 vCPUs (AMD EPYC).", "UppASD, classical Heisenberg Monte Carlo temperature scan with the model's ground state and spin waves (4 spins and 236 couplings per cell, supercells of some thousands of spins): 29 s on 16 vCPUs (AMD EPYC).", "Together these used 3.0 vCPU-hours."]}}